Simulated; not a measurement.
{"property": "capture of carriers at a defect's level", "host": "silicon", "formula": "Si", "space_group": "Fd-3m", "defect": "Ga on a site of Si next to an interstitial C", "symbol": "Ga_Si–C_i", "level": "(+1/0)", "method": "Every value is calculated by DFT, and not measured, in our plane-wave PAW DFT code. Each is under its method's name: the screened hybrid HSE06; DD-r²SCAN, which is r²SCAN with a share of 1/ε∞ = 0.089 of unscreened exact exchange; the middle-range hybrid HISS; or plain r²SCAN, whose gap is too narrow. The cell has 216 sites, on r²SCAN's lattice, with a shifted 2×2×2 k-mesh and smooth cutoffs centred on 390 eV (HSE06, DD-r²SCAN, HISS and r²SCAN). Each charge's start came from a search of many sites, shapes and spins in r²SCAN and HSE06, on an earlier build. HSE06 relaxed those starts. To find two states that a downhill path joins, one charge's structure is then given the other charge and relaxed. Each method relaxed both states at those spins, and followed each along the line through the minima, with closed shells kept unpolarised. Lower electronic states were searched for at both minima's structures, and not at the other points. The points take a looser SCF tolerance than the default, which moved a test's energy by under 0.2 meV. Where the carrier leaves its orbital on the defect, the difference of the two curves is extended as a straight line. Levels have Kumagai and Oba's correction (Phys. Rev. B 89, 195205), and count from that method's own band edges. Cross-sections follow Alkauskas, Yan and Van de Walle (Phys. Rev. B 90, 075202), on each method's anharmonic curves. All take HSE06's electron–phonon coupling with the bands within 26 meV of the edge, uncorrected for the cell's charge, and a point charge's Sommerfeld factor at HSE06's harmonic mean mass. That analysis is by our own code. There is no spin–orbit coupling, dispersion term, vibrational entropy or narrowing of the gap by vibrations.", "lab_check": {"result": "This kind missed most of the marks that were set before it was compared with measurements. Only its levels passed. The figures are HSE06's, mostly for Si, Ge and GaN, and no gate oxide or silicon nitride was checked.", "levels": "Passed in HSE06 and DD-r²SCAN, and missed in the other two. 55 of 57 were found, and missed by 0.13 eV on average (10% of the gap), and by up to 0.67. DD-r²SCAN's missed by 0.13, HISS's by 0.18 and r²SCAN's by 0.28. Differences within a host missed by 0.14 eV, which is 90% of their mean size, though those over 0.2 eV had the right sign in 93% of pairs. The only three in oxides (Ga₂O₃ and ZnO) were all about 0.4 eV too shallow (34 to 71% of their depth). HSE06's gaps of GaN and AlN are 8% too narrow, and the other hybrids' 5 to 16% too wide. Oxides' gaps may be further off.", "relaxation_energies": "Missed. 20 were too large by 0.17 eV on average (53% of the measured mean), as an offset and not a factor, and the other hybrids' were larger still. In GaN about 0.07 eV of that comes from how the measured ones are defined. Changes within a host were good to 28%, and those over 0.1 eV had the right sign in 96% of pairs. Ten phonon energies were 37% too low, largely as they leave out the ions beyond the cell.", "light": "Missed. All 16 energies were too low, by 0.45 eV on average (17%; DD-r²SCAN's missed by 12% and HISS's by 11%) and by up to 1.3 in ZnO, though changes over 0.2 eV within a host all had the right sign. Ten widths in GaN were within 11% on average, but their order was unreliable.", "cross_sections": "Missed badly. 30 of 44 got a value. The 16 that release under three times their relaxation energy were off by a median factor of 10, and by up to 10⁵. The other 14 were off by a median factor of about 6,000, and by up to 10¹⁰ or more, nearly all too low, as were all 7 at attractive centres.", "barriers": "Missed. The cross-sections' own had a value for only 11, which missed by 0.02 eV on average, or as much as their size. Of the 16 classical barriers on the curves, 8 were under 0.1 eV, and the rest were 0.12 to 2.3 eV. So a high barrier or a small cross-section here doesn't show that the real capture is slow."}, "known_error": "A random sample, of 69 levels of 25 defects, was repeated in HSE06 in a cell about twice as large, at one k-point. In gaps over 2 eV the levels moved by 0.3% of the gap on average, the relaxation energies by 1.5% of their mean and the barriers by 5% of theirs. In narrower gaps those were 1.3%, 7% and 27%, the last mostly in a few cases. Cross-sections typically moved under twofold, but at worst by over 10⁵ (in Ge). By the later, fuller set of those repeats, about one in nine distances between the minima, and one in seven Huang–Rhys factors, moved by 10% or more. Searching 26 crossings in all coordinates changed their barriers by about 20% of their mean, and lowered 5 by over 0.1 eV. In a small cell, VASP's HSE06 repeated 172 sums of the two relaxation energies to 0.3% of their mean in the wider gaps, and to 0.5% in the narrower. In one more it ended in another electronic state, and was 55% higher. A barrier that rests on an extended curve is rough. Searching 61 defects again, with three times the random moves, found a lower state at 7 of their 183 stable charges (4%).", "definitions": "Q is the mass-weighted distance along the straight line from the higher charge's minimum (x = 0) to the lower's (x = 1). A charge's relaxation energy is its energy at the other's structure above its own minimum. Its phonon energy is from the cell's curvature along Q about that minimum, and its Huang–Rhys factor counts the phonons in its relaxation. A barrier on the curves is the least classical energy at which the two states meet, with the carrier at its band's edge. Tunnelling or a crossing off the line can make a real activation energy far lower, and a repulsive centre's field adds to it. Marcus's is (released − λ)²/4λ, for the mean relaxation energy λ, where the two are within twofold. A capture is inverted if it releases more than the final charge's relaxation energy. Light's energies are vertical ones, between the level and that band's edge. They're given where they lie in the gap and both charges keep the carrier on the defect, and don't show that it glows. A width is at half height, for a Gaussian. It takes one vibration along the line for all those in the cell, and so is narrower than they would give wherever soft and stiff ones both take part. A cross-section is for direct capture by many phonons alone, into one final structure, and is the coefficient over √(3kT/m), with the density-of-states mass. It leaves out capture through excited or hydrogen-like states, other vibrations, Auger capture and light, so a real one can be far larger. The carrier is taken to be in its band, though many oxides trap holes by themselves. A host's atom between the sites, with an empty site beside it, has sometimes just swung aside by about 1 Å, with its bonds whole. A small v is a vacancy.", "notes_with_values_in_HSE06_unless_they_name_another_method": ["Some of these results are doubtful; see the notes after them."], "band_gap_eV": {"HSE06": 1.14, "DD-r²SCAN": 1.15, "HISS": 1.42, "r²SCAN": 0.77}, "level_above_valence_band_eV": {"HSE06": -0.07, "DD-r²SCAN": -0.11, "HISS": -0.07, "r²SCAN": -0.2}, "distance_between_the_minima_u½Å": {"HSE06": 0.87, "DD-r²SCAN": 0.77, "HISS": 0.83, "r²SCAN": 0.69}, "longest_move_of_an_atom_Å": {"HSE06": 0.07, "DD-r²SCAN": 0.06, "HISS": 0.07, "r²SCAN": 0.06}, "states": [{"charge": 1, "net_spin_μB": 0, "structure_in_HSE06": "One Ga lies 0.82 Å from a 4-fold site of Si, with 1 C at 1.89 Å and 4 Si at 2.34 to 2.99 Å. One C lies between the sites, with 2 Si at 1.84 Å and 1 Ga at 1.89 Å. Those two atoms are 1.89 Å apart.", "relaxation_energy_eV": {"HSE06": 0.05, "DD-r²SCAN": 0.05, "HISS": 0.06, "r²SCAN": 0.03}, "phonon_energy_meV": {"HSE06": 24, "DD-r²SCAN": 25, "HISS": 27, "r²SCAN": 25}, "Huang_Rhys_factor": {"HSE06": 2.2, "DD-r²SCAN": 1.8, "HISS": 2.3, "r²SCAN": 1.4}}, {"charge": 0, "net_spin_μB": 1, "structure_in_HSE06": "One Ga lies 0.76 Å from a 4-fold site of Si, with 1 C at 1.90 Å and 4 Si at 2.32 to 2.95 Å. One C lies between the sites, with 2 Si at 1.82 Å and 1 Ga at 1.90 Å. Those two atoms are 1.90 Å apart.", "relaxation_energy_eV": {"HSE06": 0.06, "DD-r²SCAN": 0.05, "HISS": 0.07, "r²SCAN": 0.04}, "phonon_energy_meV": {"HSE06": 25, "DD-r²SCAN": 26, "HISS": 28, "r²SCAN": 26}, "Huang_Rhys_factor": {"HSE06": 2.3, "DD-r²SCAN": 1.9, "HISS": 2.3, "r²SCAN": 1.4}}], "electron_capture": {"reaction": "Ga_Si–C_i(+1) + e⁻ → Ga_Si–C_i(0)", "centre": "attractive", "energy_released_eV": {"HSE06": 1.21, "DD-r²SCAN": 1.26, "HISS": 1.5, "r²SCAN": 0.98}, "barrier_on_the_curves_eV": {"HSE06": "over 2.5", "DD-r²SCAN": "over 2.5", "HISS": "over 2.5", "r²SCAN": "over 2.5"}, "Marcus's_barrier_eV": {"HSE06": "over 2.5", "DD-r²SCAN": "over 2.5", "HISS": "over 2.5", "r²SCAN": "over 2.5"}, "doubts_on_the_cross_section": "In HSE06 the capture releases over three times its relaxation energy, where one vibration gives far too little, and other routes usually take over. An attractive centre often captures much faster through its hydrogen-like states.", "direct_multiphonon_cross_section_at_300_K_cm²": {"HSE06": "under 1e-24", "DD-r²SCAN": "under 1e-24", "HISS": "under 1e-24", "r²SCAN": "under 1e-24"}, "in_HSE06": {"coupling_eV_per_u½Å": 0.0085, "coupling_taken_at": "Ga_Si–C_i(0)", "Sommerfeld_factor_at_300_K": 7.4}}, "hole_capture": {"reaction": "Ga_Si–C_i(0) + h⁺ → Ga_Si–C_i(+1)", "centre": "neutral", "energy_released_eV": {"HSE06": -0.07, "DD-r²SCAN": -0.11, "HISS": -0.07, "r²SCAN": -0.2}, "barrier_on_the_curves_eV": {"HSE06": 0.07, "DD-r²SCAN": 0.13, "HISS": 0.07, "r²SCAN": 0.36}, "Marcus's_barrier_eV": {"HSE06": 0.07, "DD-r²SCAN": 0.13, "HISS": 0.07, "r²SCAN": 0.4}, "direct_multiphonon_cross_section_at_300_K_cm²": {"HSE06": 2.9e-17, "DD-r²SCAN": 5.3e-18, "HISS": 1.8e-17, "r²SCAN": 1.2e-20}, "its_range_among_the_hybrids_in_decades": 0.7, "in_HSE06": {"coupling_eV_per_u½Å": 0.0048, "coupling_taken_at": "Ga_Si–C_i(0)", "Sommerfeld_factor_at_300_K": 1.0, "coefficient_at_300_K_cm³_per_s": 4.5e-10, "cross_section_cm²": {"150 K": 5.1e-18, "450 K": 4.6e-17}, "its_activation_energy_near_300_K_eV": 0.04}}, "agreement_between_methods": {"the_level_lies": {"outside the gap": "HSE06, DD-r²SCAN, HISS and r²SCAN"}, "the_lower_barrier_on_the_curves_is": {"the hole's": "HSE06, DD-r²SCAN, HISS and r²SCAN"}, "the_electron's_capture_is": {"inverted": "HSE06, DD-r²SCAN, HISS and r²SCAN"}, "the_hole's_capture_is": {"not inverted": "HSE06, DD-r²SCAN, HISS and r²SCAN"}, "range_of_λ_among_the_hybrids_as_percent_of_its_mean": 29}, "atoms_in_HSE06": {"orbital_that_takes_the_carrier": "By Löwdin's projections at x = 0.5 and one k-point, which can make like atoms differ, it has 44% on C1 (mostly p), 6% on Si4 (mostly p) and 6% on Si3 (mostly p), and 7% on the half of the atoms that is furthest from the defect.", "bonds_and_near_distances_that_change_most_Å_from_+1_to_0": ["Si1–Si6 2.352 → 2.331", "Si5–Si2 2.352 → 2.331", "Si8–Si1 2.352 → 2.331", "Si4–Ga1 2.340 → 2.319", "Si7–Si2 2.351 → 2.331", "Si3–Ga1 2.339 → 2.319"], "columns": "atom | place at x = 0, in Å from the defect's middle | move to x = 1, in Å | moments at x = 0 and 1, in μB", "nearest_atoms": ["C1 | 0.00 0.00 -0.94 | 0.00 0.00 -0.07 | 0.00 0.48", "Ga1 | 0.00 0.00 0.94 | 0.00 0.00 -0.06 | 0.00 0.04", "Si1 | -1.25 1.25 -1.47 | 0.00 0.00 -0.02 | 0.00 0.05", "Si2 | 1.25 -1.25 -1.47 | 0.00 0.00 -0.02 | 0.00 0.05", "Si3 | -1.56 -1.56 1.74 | 0.03 0.03 -0.01 | 0.00 0.04", "Si4 | 1.56 1.56 1.74 | -0.03 -0.03 -0.01 | 0.00 0.04", "Si5 | -0.06 -2.77 -2.70 | 0.02 -0.01 0.01 | 0.00 0.03", "Si6 | -2.77 -0.06 -2.70 | -0.01 0.02 0.01 | 0.00 0.03", "Si7 | 2.77 0.06 -2.70 | 0.01 -0.02 0.01 | 0.00 0.03", "Si8 | 0.06 2.77 -2.70 | -0.02 0.01 0.01 | 0.00 0.03"]}, "curves_in_HSE06": {"columns": "x | Q in u½Å | the cell's energy in eV above its own minimum, of Ga_Si–C_i(+1) | of Ga_Si–C_i(0). Brackets mark a point that the curve leaves out, as one charge's electrons are changing their state there or before it, and a dash one that wasn't obtained.", "points": ["-7.09 | -6.17 | 2.590 | 3.485", "-5.17 | -4.49 | 1.394 | 2.075", "-3.37 | -2.93 | 0.597 | 1.059", "-1.62 | -1.41 | 0.140 | 0.387", "0.00 | 0.00 | 0.000 | 0.056", "0.25 | 0.22 | 0.003 | 0.032", "0.50 | 0.43 | 0.013 | 0.014", "0.75 | 0.65 | 0.030 | 0.004", "1.00 | 0.87 | 0.053 | 0.000", "2.57 | 2.24 | 0.347 | 0.140", "4.26 | 3.71 | 0.935 | 0.597", "6.01 | 5.23 | (1.811) | 1.393", "7.89 | 6.86 | (3.022) | 2.588"]}, "host_crystal": {"primitive_cell_Å": ["0.0000 2.7221 -2.7221", "-2.7221 -2.7221 0.0000", "0.0000 2.7221 2.7221"], "supercell_matrix": [[-3, -6, -3], [-3, 0, 3], [-3, 0, -3]], "nearest_image_Å": 16.3, "means_over_directions_in_HSE06": {"optical_permittivity": 11.22, "static_permittivity": 11.2}, "masses_of_one_band_and_valley_in_HSE06": {"electron": {"density_of_states": 0.32, "harmonic_mean": 0.26}, "hole": {"density_of_states": 0.57, "harmonic_mean": 0.22}}}, "notes_on_the_results": {"notes_with_values_in_HSE06_unless_they_name_another_method": ["This Ga_Si–C_i(+1) lies 0.46 eV above the lowest that was found at that charge, and so is metastable. The level between the two charges' lowest states is at 0.39 eV from the valence band's edge.", "In HSE06, DD-r²SCAN, HISS and r²SCAN the level lies outside the gap, so one of the two charges would give up its carrier to a band."]}, "run_times": ["HSE06 relaxation and search for lower electronic states in our DFT code, 4 runs (217 atoms): 33 to 83 s each on one H100.", "HSE06 in our DFT code: both charges' relaxations, the points of both curves, and the searches for lower electronic states (217 atoms): 410 s on one H100.", "HSE06 relaxation of the perfect supercell, and band edges in the primitive cell, in our DFT code (216 atoms): 16 s on one H200.", "HSE06 electron–phonon couplings with the band edges in our DFT code (217 atoms): 335 s on one H100.", "DD-r²SCAN in our DFT code: both charges' relaxations, the points of both curves, and the searches for lower electronic states (217 atoms): 531 s on one H100.", "DD-r²SCAN relaxation of the perfect supercell, and band edges in the primitive cell, in our DFT code (216 atoms): 20 s on one H200.", "HISS in our DFT code: both charges' relaxations, the points of both curves, and the searches for lower electronic states (217 atoms): 465 s on one H100.", "HISS relaxation of the perfect supercell, and band edges in the primitive cell, in our DFT code (216 atoms): 29 s on one H200.", "r²SCAN in our DFT code: both charges' relaxations, the points of both curves, and the searches for lower electronic states (217 atoms): 2,321 s on 32 vCPUs (AMD EPYC).", "r²SCAN relaxation of the perfect supercell, and band edges in the primitive cell, in our DFT code (216 atoms): 44 s on 32 vCPUs (AMD EPYC)."]}